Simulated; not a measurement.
{"formula": "U2Ti", "space_group": "P6/mmm", "property": "surface energy and work function", "of": {"face": "(0 0 0 1)", "termination": "half a plane of Ti, with 2 U at 1.39 Å beneath it as cut"}, "method": {"name": "r²SCAN on a slab", "program": "dft", "known_error": "In our r²SCAN tests, work functions were 0.2 eV too low on average and up to 0.7 (37 faces of 16 crystals), and five elements' mean surface energies within 21% of measurement; compounds' are untested."}, "notes": ["The slab has no spin, so any moment that U would take up at the face is left out.", "The surface stress is rough: in our test on one face of a metal, it went from 0.8 to 1.9 N/m with the mesh and the thickness.", "The cut leaves half of one plane on each side, and a face that ends in a whole plane can have very different values.", "The cut breaks 30.7 U–Ti (3.08 Å), 10.2 U–U (2.78 Å) and 5.1 Ti–Ti (2.78 Å) bonds per nm², for the two new faces together.", "The slab is bare and stoichiometric. A learned potential (PET-OMat) chose its cut and starting positions, from which r²SCAN relaxed it, with its middle held. A reconstruction may have been missed, and no other thickness was tried.", "The values leave out spin–orbit coupling.", "The remaining notes are on the crystal's structure and ground state.", "DFT can miss strong correlation in the 5f bands of uranium, so the real states at the Fermi level may be quite different."], "caution": "Some of these results are doubtful; see the notes after them.", "structure": {"cell": {"a": 4.749, "c": 2.784}, "sites": [["U", "2c", "1/3", "2/3", 0], ["Ti", "1b", 0, 0, 0.5]], "relaxed_in": "r²SCAN", "starting_structure": "a measured one from the Crystallography Open Database", "slab": {"atoms": 36, "thickness_A": 16.7, "surface_cell": {"a": 4.75, "b": 8.23, "gamma": 90.0}}}, "values": {"surface_energy_J_per_m2": 2.32, "work_function_eV": 3.4, "tensile_surface_stress_averaged_over_directions_N_per_m": 1.1, "outer_atoms_move_out_from_slab_middle_A": {"Ti": -0.15}}, "ground_state": {"method": "r²SCAN", "program": "dft", "energy_above_hull_meV_per_atom": 0, "magnetic_order": "none"}, "notes_on_the_results": {"notes": ["Those differ slightly, which adds to the error of any difference between the runs, and can by itself fail a check.", "Another cut of this face gives 2.37 J/m², as the mean of its two sides.", "The remaining notes are on the crystal's structure and ground state.", "Its volume ends 5% smaller than in the measured structure from which it began, which is beyond the usual error."]}, "run_times": {"this_property": ["The learned potential PET-OMat, first guess at the structure, which DFT may not use (3 atoms): 7 s on 4 vCPUs (Intel Xeon).", "The learned potential PET-OMat, screening and relaxations of candidate slabs, 3 runs (at most 112 atoms): from 20 s (1 face) to 72 s (11 faces) on 16 vCPUs (AMD EPYC), summing to 1.9 min.", "r²SCAN relaxation in a fixed cell (21 atoms, 64 k-points, cell with vacuum, 6 steps): 9.4 min on 4 vCPUs (AMD EPYC 9R45).", "r²SCAN relaxation in a fixed cell (36 atoms, 40 k-points, cell with vacuum, 5 steps): 14 min on 16 vCPUs (Intel Xeon).", "r²SCAN single point, 3 runs: from 19 s (6 atoms, 2,016 k-points) to 3.7 min (36 atoms, 84 k-points, cell with vacuum) on 16 vCPUs (AMD EPYC), summing to 6.7 min.", "r²SCAN single point (3 atoms, 4,176 k-points): 1.9 min on 4 vCPUs (Intel Xeon Platinum 8488C).", "r²SCAN relaxation in a fixed cell, 3 runs (cell with vacuum): from 18 s (12 atoms, 104 k-points, 4 steps) to 53 s (24 atoms, 52 k-points, 4 steps) on 16 vCPUs (AMD EPYC), summing to 97 s.", "r²SCAN single point, 3 runs: from 17 s (6 atoms, 1,920 k-points) to 51 s (24 atoms, 120 k-points, cell with vacuum) on 16 vCPUs (AMD EPYC), summing to 89 s.", "r²SCAN single point, 3 runs: from 13 s (3 atoms, 3,456 k-points) to 64 s (18 atoms, 144 k-points, cell with vacuum) on 4 vCPUs (AMD EPYC), summing to 2.1 min.", "Together these used 7.7 vCPU-hours.", "These runs were for 5 cuts of its faces together."]}}